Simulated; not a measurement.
{"formula": "Sr2Zn(SeO3)3", "space_group": "P-1", "property": "relaxed structure and formation energy", "method": {"name": "r²SCAN", "program": "dft", "known_error": "On oxides and halides in our tests, it missed measured formation enthalpies by 0.07 eV per atom and volumes by 1% on average. Its competing phases and elements may have used any of our builds. Put on one zero, their energies agreed within 0.13 meV per atom in nine of ten, but about one magnetic run in fifty ended in another state."}, "notes": ["A learned potential took the relaxation's first steps, and DFT finished it. No distortion of lower symmetry was looked for, except any that an order of spins or orbitals brings, so the crystal may be unstable against one.", "The hull is built from a list of measured and predicted phases of these elements, in the same method. Most of those were relaxed by a learned potential and then loosely by DFT, which in a few left the potential's cell as it was.", "A label such as Sr1 counts that element's sites, in the structure's order.", "Our list of phases has no other structure of this formula, so none was compared.", "The gap in r²SCAN is typically 20 to 30% too narrow, by our tests."], "structure": {"cell": {"a": 7.362, "b": 7.619, "c": 8.743, "alpha": 103.23, "beta": 105.37, "gamma": 95.38}, "sites": [["Sr", "2i", 0.1243, 0.4828, 0.306], ["Sr", "2i", 0.2541, 0.9128, 0.11], ["Zn", "2i", 0.4107, 0.6599, 0.7464], ["Se", "2i", 0.1366, 0.9155, 0.7042], ["Se", "2i", 0.2635, 0.3626, 0.912], ["Se", "2i", 0.4038, 0.2108, 0.5443], ["O", "2i", 0.0093, 0.1245, 0.1811], ["O", "2i", 0.0244, 0.2984, 0.8547], ["O", "2i", 0.1321, 0.6973, 0.5955], ["O", "2i", 0.2734, 0.5902, 0.9135], ["O", "2i", 0.3236, 0.3597, 0.1136], ["O", "2i", 0.3327, 0.4205, 0.5698], ["O", "2i", 0.3538, 0.9448, 0.8482], ["O", "2i", 0.3731, 0.748, 0.3275], ["O", "2i", 0.4365, 0.1824, 0.356]], "relaxed_in": "r²SCAN", "before_relaxation": {"source": "a guess, made by putting other elements into another crystal's structure, and relaxing or resizing it with learned potentials", "space_group": "P-1", "cell": {"a": 7.365, "b": 7.645, "c": 8.74, "alpha": 103.35, "beta": 105.25, "gamma": 95.59}, "sites": [["Sr", "2i", 0.1266, 0.4841, 0.3078], ["Sr", "2i", 0.2539, 0.9103, 0.1085], ["Zn", "2i", 0.413, 0.6606, 0.7482], ["Se", "2i", 0.1382, 0.9153, 0.7035], ["Se", "2i", 0.2611, 0.3637, 0.9118], ["Se", "2i", 0.4023, 0.2113, 0.5426], ["O", "2i", 0.0088, 0.1234, 0.1821], ["O", "2i", 0.0218, 0.3004, 0.8572], ["O", "2i", 0.1298, 0.6978, 0.5926], ["O", "2i", 0.272, 0.5901, 0.9096], ["O", "2i", 0.3243, 0.3681, 0.1147], ["O", "2i", 0.3377, 0.423, 0.5714], ["O", "2i", 0.3551, 0.9426, 0.8482], ["O", "2i", 0.3744, 0.7533, 0.3307], ["O", "2i", 0.4339, 0.1824, 0.3534]]}}, "values": {"formation_energy_eV_per_atom": -1.771, "energy_above_hull_meV_per_atom": 0, "cohesive_energy_eV_per_atom": 4.32, "band_gap_eV": 4.41, "gap_is_direct": false, "least_direct_gap_eV": 4.47, "density_g_per_cm3": 4.55, "volume_Å3_per_atom": 15.13, "magnetic_order": "none", "dimensions_of_bonding": 3, "is_polar": false, "nearest_neighbours_Å": {"Se–O": 1.68, "Zn–O": 2.02, "Sr–O": 2.52}, "neighbours": {"Sr1 and Sr2": "8 O at 2.52 to 2.96 Å [1 more O at 3.39 to 3.41 Å]", "Zn": "6 O at 2.02 to 2.27 Å [ZnO₆ octahedron, uneven bonds, angles 71 to 107°]", "Se1, Se2 and Se3": "3 O at 1.68 to 1.73 Å [SeO₃ trigonal pyramid]", "O1": "1 Se at 1.70 Å and 3 Sr (1 at 2.63, 1 at 2.66 and 1 at 2.70 Å)", "O2 and O8": "1 Se at 1.68 to 1.69 Å and 2 Sr at 2.52 to 2.61 Å", "O3, O4 and O7": "1 Se at 1.71 to 1.73 Å, 1 Zn at 2.11 to 2.27 Å (Se–O–Zn 94 to 113°) and 2 Sr at 2.64 to 2.96 Å", "O5, O6 and O9": "1 Se at 1.70 to 1.71 Å, 1 Zn at 2.02 to 2.07 Å (Se–O–Zn 126 to 136°) and 1 Sr at 2.56 to 2.59 Å"}, "shortest_distances_of_other_pairs_Å": {"Sr–Zn": 3.64}, "lowest_mixture_of_other_formulas": [{"formula": "SrZn(SeO3)2", "space_group": "P2_1/c", "share_of_atoms": 0.667, "formation_energy_eV_per_atom": -1.63, "structure_is_from": "the Materials Project"}, {"formula": "SrSeO3", "space_group": "P2_1/m", "share_of_atoms": 0.333, "formation_energy_eV_per_atom": -2.052, "structure_is_from": "the Materials Project"}], "energy_above_that_mixture_meV_per_atom": 0}, "notes_on_the_results": {"notes": ["Through its 8 O, Sr1 shares edges with 3 Sr, 2 Zn and 2 Se, and corners with 1 Sr, 1 Zn and 4 Se. Through its 8 O, Sr2 shares edges with 4 Sr, 2 Zn and 1 Se, and corners with 1 Sr and 6 Se. Through its 6 O, Zn shares edges with 4 Sr and 1 Se, and corners with 1 Sr and 4 Se. Through its 3 O, Se1 shares edges with 2 Sr and 1 Zn, and corners with 3 Sr. Through its 3 O, Se2 shares an edge with 1 Sr, and corners with 3 Sr and 2 Zn. Through its 3 O, Se3 shares corners with 4 Sr and 2 Zn.", "The formation energy is relative to fcc Sr (ferromagnetic in r²SCAN, unlike the real metal; the moments lower that metal by about 8 meV per Sr atom), hcp Zn, trigonal Se and O₂ molecules.", "The relaxed crystal is itself among the listed phases, one built by analogy with a form of Sr₂NiSe₃O₉.", "No moments survive from a start with parallel spins.", "The band gap is indirect, from the zone-boundary point k = (0, 0.5, −0.5) to a point near k = (−0.5, 0.41, 0.03). The least direct gap lies at a point near k = (−0.52, 0.35, 0.16). Here k is in the reciprocal axes of the conventional cell."]}, "run_times": {"relaxation_and_ground_state": ["The learned potential PET-MAD, first guess at the structure, which DFT may not use (30 atoms): 23 s on 4 vCPUs (AMD EPYC).", "r²SCAN single point, 2 runs (30 atoms): 13 s (3×3×3 k-mesh, spin-polarised) and 20 s (100 k-points) on 16 vCPUs (AMD EPYC).", "r²SCAN relaxation (30 atoms, 3×3×3 k-mesh, 7 steps): 21 s on 16 vCPUs (AMD EPYC).", "r²SCAN single point with band energies, 3 runs (30 atoms, 3×3×3 k-mesh): from 15 s (bands at 30 k-points) to 28 s (bands at 94 k-points) on 16 vCPUs (AMD EPYC), summing to 61 s.", "Together these used 32 vCPU-minutes."]}}